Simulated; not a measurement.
{"formula": "Ca3Co4Sn4", "space_group": "I-43m", "property": "Bader charges", "method": {"name": "r²SCAN, with Bader's analysis of the density", "program": "our DFT code", "known_error": "In our tests on over 100 crystals, our DFT code's and VASP's mean charges of an element differed by 0.01 e in the median, and by about 0.3 e at most, in perchlorates, where our DFT code's match a calculation with all the electrons."}, "notes": ["A Bader charge is not an oxidation state: in a salt it's usually smaller, and in an alloy it also counts how the atoms share the space.", "Our own script averages the atoms' charges, and gives any maximum of the density on a bond between two like atoms of a non-metal or metalloid to those atoms.", "Electrons between the atoms, as in an electride, count as an atom's unless the density has a maximum there.", "The values leave out spin–orbit coupling.", "The remaining notes are on the crystal's structure and ground state.", "r²SCAN puts the magnetic metals Cr, Fe and Co too low in energy beside many of their compounds, so one that has been made can seem unstable, most of all where that element is among its competing phases.", "r²SCAN can give a metal moments that are too large, or that the real one lacks, and can choose the wrong order."], "structure": {"cell": {"a": 7.717}, "sites": [["Ca", "6b", 0, 0.5, 0.5], ["Co", "8c", 0.1166, 0.1166, 0.1166], ["Sn", "8c", 0.3014, 0.3014, 0.3014]], "relaxed_in": "r²SCAN", "starting_structure": "a calculated one from the Alexandria database"}, "values": {"mean_charges_e": {"Ca": 1.36, "Co": -0.4, "Sn": -0.62}, "mean_basin_volumes_Å3": {"Ca": 14.9, "Co": 15.6, "Sn": 30.7}}, "ground_state": {"method": "r²SCAN", "program": "our DFT code", "energy_above_hull_meV_per_atom": 160, "magnetic_order": "antiferromagnetic"}, "run_times": {"this_property": ["Our DFT code, r²SCAN single point with Bader charges (22 atoms, 256 k-points, spin-polarised): 57 s on 16 vCPUs (AMD EPYC)."]}}